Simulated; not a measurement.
{"formula": "Ca2Pd3GaGe4", "space_group": "P-4m2", "property": "relaxed structure and formation energy", "method": {"name": "r²SCAN", "program": "dft", "known_error": "On alloys and other crystals with few anions or none in our tests, it missed measured formation enthalpies by 0.05 eV per atom and volumes by 1.5% on average. Its competing phases and elements may have used any of our builds. Put on one zero, their energies agreed within 0.13 meV per atom in nine of ten, but about one magnetic run in fifty ended in another state."}, "notes": ["A learned potential took the relaxation's first steps, and DFT finished it. No distortion of lower symmetry was looked for, except any that an order of spins or orbitals brings, so the crystal may be unstable against one.", "The hull is built from a list of measured and predicted phases of these elements, in the same method. Most of those were relaxed by a learned potential and then loosely by DFT, which in a few left the potential's cell as it was.", "In our tests the cohesive energies of 22 transition metals missed by 0.4 eV per atom on average, and a compound carries its elements' errors in proportion.", "The states at the Fermi level are averaged over about 0.1 eV.", "A label such as Pd1 counts that element's sites, in the structure's order.", "Our list of phases has no other structure of this formula, so none was compared."], "structure": {"cell": {"a": 4.184, "c": 10.79}, "sites": [["Ca", "2g", 0, 0.5, 0.251], ["Pd", "1a", 0, 0, 0], ["Pd", "2g", 0, 0.5, 0.6317], ["Ga", "1b", 0.5, 0.5, 0], ["Ge", "1c", 0.5, 0.5, 0.5], ["Ge", "1d", 0, 0, 0.5], ["Ge", "2g", 0, 0.5, 0.8596]], "relaxed_in": "r²SCAN", "before_relaxation": {"source": "a calculated one from the Alexandria database", "space_group": "P-4m2", "cell": {"a": 4.22, "c": 10.895}, "sites": [["Ca", "2g", 0, 0.5, 0.2498], ["Pd", "1a", 0, 0, 0], ["Pd", "2g", 0, 0.5, 0.6329], ["Ga", "1b", 0.5, 0.5, 0], ["Ge", "1c", 0.5, 0.5, 0.5], ["Ge", "1d", 0, 0, 0.5], ["Ge", "2g", 0, 0.5, 0.859]]}}, "values": {"formation_energy_eV_per_atom": -0.629, "energy_above_hull_meV_per_atom": 44, "cohesive_energy_eV_per_atom": 4.11, "band_gap_eV": 0.0, "states_at_fermi_level_per_eV_per_atom": 0.41, "unenhanced_sommerfeld_coefficient_mJ_per_K2_per_mol_of_atoms": 0.97, "density_g_per_cm3": 6.68, "volume_Å3_per_atom": 18.89, "magnetic_order": "none", "dimensions_of_bonding": 3, "is_polar": false, "nearest_neighbours_Å": {"Pd–Ge": 2.46, "Ga–Ge": 2.58, "Ca–Ge": 3.19}, "neighbours": {"Ca": "8 Ge (4 at 3.19 and 4 at 3.41 Å), 6 Pd (4 at 3.22 and 2 at 3.42 Å) and 2 Ga at 3.42 Å", "Pd1": "4 Ge at 2.58 Å, 4 Ga at 2.96 Å and 4 Ca at 3.42 Å", "Pd2": "5 Ge (1 at 2.46 and 4 at 2.53 Å) and 4 Ca at 3.22 Å", "Ga": "4 Ge at 2.58 Å, 4 Pd at 2.96 Å and 4 Ca at 3.42 Å", "Ge1 and Ge2": "4 Pd at 2.53 Å, 4 Ge at 2.96 Å and 4 Ca at 3.41 Å [distorted cuboctahedron]", "Ge3": "3 Pd (1 at 2.46 and 2 at 2.58 Å), 2 Ga at 2.58 Å and 4 Ca at 3.19 Å"}, "lowest_mixture_of_other_formulas": [{"formula": "Ca2PdGe3", "space_group": "P6/mmm", "share_of_atoms": 0.4, "formation_energy_eV_per_atom": -0.746}, {"formula": "CaPd2Ge2", "space_group": "I4/mmm", "share_of_atoms": 0.333, "formation_energy_eV_per_atom": -0.729, "structure_is_from": "the Materials Project"}, {"formula": "PdGa", "space_group": "P2_13", "share_of_atoms": 0.2, "formation_energy_eV_per_atom": -0.656, "structure_is_from": "the Materials Project"}, {"formula": "Ge", "share_of_atoms": 0.067}], "energy_above_that_mixture_meV_per_atom": 44}, "notes_on_the_results": {"notes": ["The formation energy is relative to fcc Ca, fcc Pd (ferromagnetic in r²SCAN, unlike the real metal; the moments lower that metal by about 10 meV per Pd atom), α-Ga and diamond Ge.", "No lower state came from starting with parallel spins."]}, "run_times": {"relaxation_and_ground_state": ["The learned potential PET-MAD, first guess at the structure, which DFT may not use (10 atoms): 14 s on 4 vCPUs (AMD EPYC).", "r²SCAN single point, 5 runs (10 atoms): from 12 s (196 k-points, light settings) to 28 s (196 k-points, spin-polarised, light settings) on 4 vCPUs (AMD EPYC), summing to 1.8 min.", "r²SCAN relaxation (10 atoms, 196 k-points, 5 steps): 33 s on 4 vCPUs (AMD EPYC).", "r²SCAN relaxation (10 atoms, 432 k-points, 4 steps): 15 s on 16 vCPUs (AMD EPYC).", "r²SCAN single point with band energies (10 atoms, 256 k-points, bands at 115 k-points): 13 s on 16 vCPUs (AMD EPYC).", "Together these used 18 vCPU-minutes."]}}